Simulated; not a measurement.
{"formula": "C16H15BrCl3NO2", "space_group": "P-1", "property": "Bader charges", "method": {"name": "r²SCAN+rVV10, with Bader's analysis of the density", "program": "our DFT code", "known_error": "In our tests on over 100 crystals, our DFT code's and VASP's mean charges of an element differed by 0.01 e in the median, and by about 0.3 e at most, in perchlorates, where our DFT code's match a calculation with all the electrons."}, "notes": ["Sites are numbered by element in the order of the structure's list, and are given only where an element's atoms differ by 0.05 e or more.", "A Bader charge is not an oxidation state: in a salt it's usually smaller, and in an alloy it also counts how the atoms share the space.", "Our own script averages the atoms' charges, and gives any maximum of the density on a bond between two like atoms of a non-metal or metalloid to those atoms.", "The remaining notes are on the crystal's structure and ground state.", "In a crystal of molecules, the gap in r²SCAN+rVV10 was typically 35 to 45% narrower than by G₀W₀ in our tests."], "structure": {"cell": {"a": 7.332, "b": 9.922, "c": 12.193, "alpha": 76.22, "beta": 80.75, "gamma": 77.05}, "sites": [["C", "2i", 0.0485, 0.2763, 0.4113], ["C", "2i", 0.0858, 0.04, 0.3566], ["C", "2i", 0.0896, 0.9231, 0.6734], ["C", "2i", 0.1028, 0.6709, 0.6705], ["C", "2i", 0.1632, 0.1315, 0.4068], ["C", "2i", 0.2175, 0.5304, 0.6549], ["C", "2i", 0.2204, 0.7855, 0.6601], ["C", "2i", 0.2283, 0.3807, 0.8612], ["C", "2i", 0.2646, 0.408, 0.7424], ["C", "2i", 0.26, 0.6954, 0.1488], ["C", "2i", 0.2856, 0.2436, 0.9193], ["C", "2i", 0.2871, 0.4887, 0.5538], ["C", "2i", 0.3611, 0.7418, 0.747], ["C", "2i", 0.3603, 0.2958, 0.6879], ["C", "2i", 0.3781, 0.1325, 0.8657], ["C", "2i", 0.4175, 0.1586, 0.7482], ["H", "2i", 0.0191, 0.7311, 0.5011], ["H", "2i", 0.0316, 0.6569, 0.7575], ["H", "2i", 0.1433, 0.3507, 0.3983], ["H", "2i", 0.1458, 0.9967, 0.706], ["H", "2i", 0.1733, 0.9381, 0.3492], ["H", "2i", 0.1564, 0.4631, 0.906], ["H", "2i", 0.2901, 0.7226, 0.8337], ["H", "2i", 0.283, 0.5495, 0.4679], ["H", "2i", 0.3427, 0.9014, 0.5223], ["H", "2i", 0.4024, 0.7007, 0.1584], ["H", "2i", 0.4199, 0.0272, 0.9156], ["H", "2i", 0.4414, 0.8248, 0.7383], ["H", "2i", 0.453, 0.2973, 0.5141], ["H", "2i", 0.4591, 0.6452, 0.7338], ["H", "2i", 0.4885, 0.0741, 0.705], ["O", "2i", 0.314, 0.0898, 0.4481], ["O", "2i", 0.3186, 0.8049, 0.5469], ["N", "2i", 0.3715, 0.3488, 0.5733], ["Br", "2i", 0.235, 0.2014, 0.0811], ["Cl", "2i", 0.1219, 0.7019, 0.2819], ["Cl", "2i", 0.1746, 0.842, 0.0438], ["Cl", "2i", 0.2669, 0.5335, 0.1096]], "relaxed_in": "r²SCAN+rVV10", "starting_structure": "a measured one from the Crystallography Open Database"}, "values": {"mean_charges_e": {"C": 0.15, "H": 0.13, "O": -1.18, "N": -1.36, "Br": -0.12, "Cl": -0.19}, "charges_of_unlike_sites_e": {"C1": -0.02, "C2": -0.05, "C3": -0.07, "C4": 0.07, "C5": 0.97, "C6": 0.01, "C7": 0.54, "C8": 0.01, "C9": -0.02, "C10": 0.36, "C11": -0.13, "C12": 0.38, "C13": -0.03, "C14": 0.42, "C15": -0.01, "C16": -0.02, "H1": 0.05, "H2": 0.02, "H3": 0.05, "H4": 0.08, "H5": 0.09, "H6": 0.07, "H7": 0.03, "H8": 0.1, "H9": 0.62, "H10": 0.18, "H11": 0.08, "H12": 0.02, "H13": 0.52, "H14": 0.03, "H15": 0.07}, "mean_basin_volumes_Å3": {"C": 9.4, "H": 6.0, "O": 16.4, "N": 14.2, "Br": 36.5, "Cl": 30.2}}, "ground_state": {"method": "r²SCAN+rVV10", "program": "our DFT code", "energy_above_hull_meV_per_atom": 257, "magnetic_order": "none"}, "notes_on_the_results": {"notes": ["The remaining notes are on the crystal's structure and ground state.", "Its volume ends 7% smaller than in the measured structure from which it began. The calculation leaves out thermal and zero-point expansion."]}, "run_times": {"this_property": ["Our DFT code, r²SCAN+rVV10 single point with Bader charges (76 atoms, 60 k-points): 46 s on 16 vCPUs (AMD EPYC)."]}}